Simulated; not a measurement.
{"formula": "GdHTe", "space_group": "P-6m2", "property": "magnetic ground state among collinear orders", "method": {"name": "r²SCAN", "program": "dft", "known_error": "On compounds whose moments are Gd's in our tests, it told rightly whether a magnet has a net moment or is an antiferromagnet in 74 of 88, and gave a net moment to 14 of the 68 antiferromagnets. Its competing phases and elements may have used any of our builds. Put on one zero, their energies agreed within 0.13 meV per atom in nine of ten, but about one magnetic run in fifty ended in another state."}, "notes": ["The moments are spins alone, and a site's is that within a sphere whose radius is about 0.4 of its atom's shortest bond.", "The values with spin–orbit coupling rest on a further run, with no atom moved and the spins started along c. All the others leave it out.", "The gap in r²SCAN is typically 20 to 30% too narrow, by our tests.", "With spin–orbit coupling a gap in r²SCAN is usually too narrow, so it needn't be nearer the real one than the gap without."], "caution": "Some of these results are doubtful; see the notes after them.", "structure": {"cell": {"a": 4.044, "c": 4.265}, "sites": [["Gd", "1a", 0, 0, 0], ["H", "1c", "1/3", "2/3", 0], ["Te", "1f", "2/3", "1/3", 0.5]], "relaxed_in": "r²SCAN", "starting_structure": "a calculated one, made by putting other elements into a structure from the Materials Project or the Crystallography Open Database and relaxing it with the learned potential PET-OMat"}, "values": {"magnetic_order": "antiferromagnetic", "kind_of_order_is_decided_in_this_method": true, "net_moment_μB_per_formula_unit": 0.0, "site_moments_μB": {"Gd": [6.91, -6.91]}, "with_spin_orbit": {"sizes_of_spin_moments_μB": {"Gd": 6.88}}, "without_it_on_the_same_k_points": {"sizes_of_spin_moments_μB": {"Gd": 6.91}}, "list_of_orders": [{"order": "the ground state's order (spins opposed in none of the Gd–Gd pairs at 4.04 Å, all at 4.27 Å, all at 5.88 Å and none at 7.00 Å)", "energy_meV_per_magnetic_atom": -6.5}, {"order": "spins opposed in 2/3 of the Gd–Gd pairs at 4.04 Å, none at 4.27 Å, 2/3 at 5.88 Å and 2/3 at 7.00 Å", "energy_meV_per_magnetic_atom": -5.3}, {"order": "spins opposed in 2/3 of the Gd–Gd pairs at 4.04 Å, all at 4.27 Å, 1/3 at 5.88 Å and 1/3 at 7.00 Å", "energy_meV_per_magnetic_atom": -5.0}, {"order": "spins opposed in 2/3 of the Gd–Gd pairs at 4.04 Å, none at 4.27 Å, 2/3 at 5.88 Å and 1/3 at 7.00 Å", "energy_meV_per_magnetic_atom": -4.8}, {"order": "parallel spins", "energy_meV_per_magnetic_atom": 0}]}, "ground_state": {"method": "r²SCAN", "program": "dft", "energy_above_hull_meV_per_atom": 0}, "notes_on_the_results": {"notes": ["By their coarse meshes of k-points, the list's energies can be several meV off.", "Spins are parallel out to 4.04 Å, and opposed in all of the Gd–Gd pairs at 4.27 Å and in all at 5.88 Å. The spins form alternating (001) layers, 4.3 Å apart.", "This is the lowest state found from six collinear starts. The list's distances and energies, per Gd, are from rougher runs with fewer k-points, on the structure relaxed from parallel spins. With the full k-points, and relaxed only where that promised a gain, this state lies 5.8 meV per Gd below parallel spins. Relaxing this order promised next to no gain, so its structure is the one to which the parallel start relaxed. The list leaves out further states, from −4.5 up."]}}